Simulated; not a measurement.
{"formula": "C17H16O3", "space_group": "P-1", "property": "electric field gradients and quadrupole couplings", "method": {"name": "r²SCAN+rVV10", "program": "dft", "known_error": "In our tests on 74 crystals, 83 quadrupole couplings of various elements lay typically 10% from the measured ones, and within 25% four times in five, though small ones can be far off."}, "notes": ["The gradients are for atoms at rest. Vzz is the tensor's principal value of largest size. A coupling is the size of eQVzz/h, for the isotope's tabulated quadrupole moment Q (Stone, IAEA, INDC(NDS)-0833, 2021). A site's number counts its element's sites in the structure's order.", "Our tests had no ²H. Where water or a CH₃, NH₃ or NH₄ group turns, a measured coupling is an average, and can be far smaller.", "The remaining notes are on the crystal's structure and ground state.", "In a crystal of molecules, the gap in r²SCAN+rVV10 was typically 35 to 45% narrower than by G₀W₀ in our tests."], "values": {"sites": {"C1": {"Vzz_1e21_V_per_m2": 3.09, "asymmetry": 0.11}, "C2": {"Vzz_1e21_V_per_m2": 3.2, "asymmetry": 0.12}, "C3": {"Vzz_1e21_V_per_m2": 2.92, "asymmetry": 0.18}, "C4": {"Vzz_1e21_V_per_m2": 2.73, "asymmetry": 0.3}, "C5": {"Vzz_1e21_V_per_m2": 2.23, "asymmetry": 0.48}, "C6": {"Vzz_1e21_V_per_m2": 3.94, "asymmetry": 0.29}, "C7": {"Vzz_1e21_V_per_m2": 3.05, "asymmetry": 0.13}, "C8": {"Vzz_1e21_V_per_m2": 2.86, "asymmetry": 0.1}, "C9": {"Vzz_1e21_V_per_m2": 4.46, "asymmetry": 0.22}, "C10": {"Vzz_1e21_V_per_m2": 1.84, "asymmetry": 0.3}, "C11": {"Vzz_1e21_V_per_m2": 1.95, "asymmetry": 0.36}, "C12": {"Vzz_1e21_V_per_m2": 4.74, "asymmetry": 0.12}, "C13": {"Vzz_1e21_V_per_m2": 3.25, "asymmetry": 0.11}, "C14": {"Vzz_1e21_V_per_m2": -3.22, "asymmetry": 0.17}, "C15": {"Vzz_1e21_V_per_m2": 2.3, "asymmetry": 0.21}, "C16": {"Vzz_1e21_V_per_m2": -2.96, "asymmetry": 0.43}, "C17": {"Vzz_1e21_V_per_m2": 4.75, "asymmetry": 0.16}, "H1": {"Vzz_1e21_V_per_m2": 2.91, "asymmetry": 0.07, "isotope": "2H", "quadrupole_coupling_size_MHz": 0.201, "highest_NQR_line_MHz": 0.155}, "H2": {"Vzz_1e21_V_per_m2": 2.9, "asymmetry": 0.07, "isotope": "2H", "quadrupole_coupling_size_MHz": 0.2, "highest_NQR_line_MHz": 0.154}, "H3": {"Vzz_1e21_V_per_m2": 2.77, "asymmetry": 0.07, "isotope": "2H", "quadrupole_coupling_size_MHz": 0.191, "highest_NQR_line_MHz": 0.147}, "H4": {"Vzz_1e21_V_per_m2": 2.65, "asymmetry": 0.08, "isotope": "2H", "quadrupole_coupling_size_MHz": 0.183, "highest_NQR_line_MHz": 0.141}, "H5": {"Vzz_1e21_V_per_m2": 2.92, "asymmetry": 0.08, "isotope": "2H", "quadrupole_coupling_size_MHz": 0.202, "highest_NQR_line_MHz": 0.155}, "H6": {"Vzz_1e21_V_per_m2": 2.86, "asymmetry": 0.06, "isotope": "2H", "quadrupole_coupling_size_MHz": 0.198, "highest_NQR_line_MHz": 0.151}, "H7": {"Vzz_1e21_V_per_m2": 2.98, "asymmetry": 0.09, "isotope": "2H", "quadrupole_coupling_size_MHz": 0.206, "highest_NQR_line_MHz": 0.159}, "H8": {"Vzz_1e21_V_per_m2": 2.68, "asymmetry": 0.09, "isotope": "2H", "quadrupole_coupling_size_MHz": 0.185, "highest_NQR_line_MHz": 0.143}, "H9": {"Vzz_1e21_V_per_m2": 2.71, "asymmetry": 0.08, "isotope": "2H", "quadrupole_coupling_size_MHz": 0.187, "highest_NQR_line_MHz": 0.145}, "H10": {"Vzz_1e21_V_per_m2": 2.91, "asymmetry": 0.06, "isotope": "2H", "quadrupole_coupling_size_MHz": 0.201, "highest_NQR_line_MHz": 0.154}, "H11": {"Vzz_1e21_V_per_m2": 2.76, "asymmetry": 0.04, "isotope": "2H", "quadrupole_coupling_size_MHz": 0.191, "highest_NQR_line_MHz": 0.145}, "H12": {"Vzz_1e21_V_per_m2": 2.89, "asymmetry": 0.06, "isotope": "2H", "quadrupole_coupling_size_MHz": 0.2, "highest_NQR_line_MHz": 0.153}, "H13": {"Vzz_1e21_V_per_m2": 2.69, "asymmetry": 0.08, "isotope": "2H", "quadrupole_coupling_size_MHz": 0.186, "highest_NQR_line_MHz": 0.143}, "H14": {"Vzz_1e21_V_per_m2": 2.72, "asymmetry": 0.06, "isotope": "2H", "quadrupole_coupling_size_MHz": 0.188, "highest_NQR_line_MHz": 0.144}, "H15": {"Vzz_1e21_V_per_m2": 2.74, "asymmetry": 0.09, "isotope": "2H", "quadrupole_coupling_size_MHz": 0.189, "highest_NQR_line_MHz": 0.146}, "H16": {"Vzz_1e21_V_per_m2": 2.71, "asymmetry": 0.09, "isotope": "2H", "quadrupole_coupling_size_MHz": 0.187, "highest_NQR_line_MHz": 0.145}, "O1": {"Vzz_1e21_V_per_m2": -16.9, "asymmetry": 0.06, "Vzz_axis": "at 90° to its shortest bond (to C)", "isotope": "17O", "quadrupole_coupling_size_MHz": 10.5, "highest_NQR_line_MHz": 3.14}, "O2": {"Vzz_1e21_V_per_m2": 17.1, "asymmetry": 0.6, "Vzz_axis": "at 31° to its shortest bond (to C)", "isotope": "17O", "quadrupole_coupling_size_MHz": 10.6, "highest_NQR_line_MHz": 2.99}, "O3": {"Vzz_1e21_V_per_m2": 17.3, "asymmetry": 0.67, "Vzz_axis": "at 31° to its shortest bond (to C)", "isotope": "17O", "quadrupole_coupling_size_MHz": 10.7, "highest_NQR_line_MHz": 2.99}}}, "structure": {"cell": {"a": 7.058, "b": 9.7, "c": 10.743, "alpha": 104.05, "beta": 108.61, "gamma": 98.01}, "sites": [["C", "2i", 0.0352, 0.4368, 0.2414], ["C", "2i", 0.0444, 0.3706, 0.8578], ["C", "2i", 0.087, 0.5794, 0.2397], ["C", "2i", 0.1494, 0.6586, 0.8562], ["C", "2i", 0.1662, 0.8536, 0.7433], ["C", "2i", 0.2181, 0.8061, 0.8545], ["C", "2i", 0.2253, 0.4649, 0.9561], ["C", "2i", 0.229, 0.9358, 0.5102], ["C", "2i", 0.2482, 0.0064, 0.756], ["C", "2i", 0.2493, 0.9752, 0.3984], ["C", "2i", 0.2613, 0.0424, 0.6329], ["C", "2i", 0.2648, 0.0652, 0.172], ["C", "2i", 0.2762, 0.6087, 0.9571], ["C", "2i", 0.3015, 0.1216, 0.4071], ["C", "2i", 0.3149, 0.1908, 0.6423], ["C", "2i", 0.3347, 0.2311, 0.5316], ["C", "2i", 0.3923, 0.4831, 0.647], ["H", "2i", 0.0074, 0.259, 0.8593], ["H", "2i", 0.0679, 0.779, 0.6427], ["H", "2i", 0.139, 0.3981, 0.3168], ["H", "2i", 0.1023, 0.0092, 0.1346], ["H", "2i", 0.1903, 0.8207, 0.5006], ["H", "2i", 0.2315, 0.6515, 0.3142], ["H", "2i", 0.2283, 0.8917, 0.3049], ["H", "2i", 0.2467, 0.4668, 0.6632], ["H", "2i", 0.2904, 0.1255, 0.1034], ["H", "2i", 0.3256, 0.4254, 0.0321], ["H", "2i", 0.3308, 0.8821, 0.9505], ["H", "2i", 0.3359, 0.2719, 0.7377], ["H", "2i", 0.3599, -0.0146, 0.1767], ["H", "2i", 0.4169, 0.684, 0.0337], ["H", "2i", 0.4247, 0.5853, 0.6246], ["H", "2i", 0.4831, 0.5157, 0.2604], ["O", "2i", 0.3093, 0.1028, 0.8689], ["O", "2i", 0.3226, 0.1707, 0.3044], ["O", "2i", 0.3824, 0.3705, 0.5296]], "relaxed_in": "r²SCAN+rVV10", "starting_structure": "a measured one from the Crystallography Open Database"}, "ground_state": {"method": "r²SCAN+rVV10", "program": "dft", "energy_above_hull_meV_per_atom": 216, "magnetic_order": "none"}, "notes_on_the_results": {"notes": ["By Löwdin's projections, O1's p orbital along the axis of Vzz holds 1.85 electrons, and the two across it 1.46 each on average; O2's p orbital along the axis of Vzz holds 1.25 electrons, and the two across it 1.72 each on average; O3's p orbital along the axis of Vzz holds 1.25 electrons, and the two across it 1.72 each on average. These counts move charge from anions to cations, so they compare only between sites with like neighbours, and to about 0.03 electron. In our tests such counts followed large changes of a gradient, but not always those of about 10%.", "The remaining notes are on the crystal's structure and ground state.", "Its volume ends 6% smaller than in the measured structure from which it began. The calculation leaves out thermal and zero-point expansion."]}, "run_times": {"this_property": ["r²SCAN+rVV10 single point with electric field gradients (72 atoms, 72 k-points): 39 s on 16 vCPUs (Intel Xeon).", "r²SCAN+rVV10 single point (72 atoms, 72 k-points): 81 s on 16 vCPUs (Intel Xeon).", "Together these used 32 vCPU-minutes."]}}